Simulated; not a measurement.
{"formula": "MnIrPt6", "space_group": "C2/m", "property": "orbital make-up of the electronic states", "method": {"name": "r²SCAN, with Löwdin's projections of the states", "program": "our DFT code", "known_error": "In our tests on 61 crystals, our DFT code and VASP agreed within 0.05 eV on a centre and 1 point on a share nine times in ten, but another choice of orbitals often changes a share by 10 to 60% of itself, and typically moves a centre by 0.1 eV, or by 0.3 for an early metal's d and 0.7 for a metal's p."}, "notes": ["Our DFT code projects the states on free atoms' orbitals, made orthogonal by Löwdin's method, and our own script averages over energy, so counts and shares are approximate.", "A shell's centre is the mean energy of the middle 80% of its filled states, over all its element's atoms, and its marks are the means around their 10% and 90% points. Its count includes its share of the bonds, so a formally empty shell has one too.", "Energies are from the Fermi level, and states are counted down to −12 eV. A shell may have gaps between its marks, so its centre is a mean and needn't be a level. Weight in a distant band can pull a mark far out, and the centre too.", "Densities of states are of both spins, and are converged to about 5%, except beside narrow peaks and in dips. Those at the Fermi level are averaged over about 0.1 eV, so beside a steep edge they take in its tail.", "The rest of the states lies in shells that aren't named, such as most elements' outer s, or in no orbital, as between the atoms. Most metals' empty p shells aren't projected on, so their neighbours' counts and shares take in part of that weight.", "These states are calculated without spin–orbit coupling, which would split Ir 5d and Pt 5d.", "The remaining notes are on the crystal's structure and ground state.", "r²SCAN can give a metal moments that are too large, or that the real one lacks, and can choose the wrong order."], "values": {"filled_shells": {"Mn 3d": {"electrons_per_atom": 5.5, "centre_eV": -2.96, "lower_mark_eV": -5.3, "upper_mark_eV": -1.1}, "Ir 5d": {"electrons_per_atom": 7.9, "centre_eV": -3.16, "lower_mark_eV": -6.3, "upper_mark_eV": -0.5}, "Pt 5d": {"electrons_per_atom": 9.0, "centre_eV": -3.57, "lower_mark_eV": -6.2, "upper_mark_eV": -0.8}}, "states_at_the_fermi_level_per_eV_per_atom": 1.05, "mean_states_per_eV_per_atom_in_ranges_from_the_fermi_level": {"−1.5 to 0 eV": 1.13, "−0.3 to 0 eV": 1.22, "0 to 0.3 eV": 0.99, "0 to 1.5 eV": 0.56}, "shares_at_the_fermi_level_percent": {"Pt 5d": 73, "Ir 5d": 17, "Mn 3d": 3, "the rest": 7}, "states_at_the_fermi_level_per_eV_per_atom_of_its_element": {"Mn 3d": 0.29, "Ir 5d": 1.46, "Pt 5d": 1.02}}, "structure": {"cell": {"a": 8.771, "b": 3.914, "c": 7.814, "beta": 116.55}, "sites": [["Mn", "2a", 0, 0, 0], ["Ir", "2c", 0, 0, 0.5], ["Pt", "4i", 0.2488, 0, 0.3739], ["Pt", "4i", 0.2484, 0, 0.8747], ["Pt", "4i", 0.4996, 0, 0.2473]], "relaxed_in": "r²SCAN", "starting_structure": "a calculated one from the Alexandria database"}, "ground_state": {"method": "r²SCAN", "program": "our DFT code", "energy_above_hull_meV_per_atom": 80, "magnetic_order": "antiferromagnetic"}, "notes_on_the_results": {"notes": ["Within 1.5 eV of the Fermi level the density of states, per eV and atom and averaged over about 0.1 eV, is highest (1.33) at −0.30 eV. Within 1.5 eV of the Fermi level it is lowest (0.26) at +1.45 eV."]}, "run_times": {"this_property": ["Our DFT code, r²SCAN single point with density of states (16 atoms, 225 k-points, 1,530-point k-mesh for the density of states, spin-polarised): 98 s on 16 vCPUs (AMD EPYC)."]}}